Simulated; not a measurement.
{"formula": "La2MgZn2", "space_group": "Cmmm", "property": "magnetic ground state among collinear orders", "method": {"name": "r²SCAN", "program": "dft", "known_error": "On metals with no moment on V to Ni or in an f shell in our tests, it told rightly whether a magnet has a net moment or is an antiferromagnet in 4 of 7, gave moments to 7 of 18 that have no magnetic order, and made weak magnets' moments several times too large. Its competing phases and elements may have used any of our builds. Put on one zero, their energies agreed within 0.13 meV per atom in nine of ten, but about one magnetic run in fifty ended in another state."}, "notes": ["The moments are spins alone, and a site's is that within a sphere whose radius is about 0.4 of its atom's shortest bond.", "The polarisation is averaged over about 0.1 eV."], "caution": "Some of these results are doubtful; see the notes after them.", "structure": {"cell": {"a": 4.6, "b": 15.374, "c": 3.744}, "sites": [["La", "4i", 0, 0.1291, 0], ["Mg", "2c", 0.5, 0, 0.5], ["Zn", "4j", 0, 0.2962, 0.5]], "relaxed_in": "r²SCAN", "starting_structure": "a calculated one from the Alexandria database"}, "values": {"magnetic_order": "ferromagnetic", "kind_of_order_is_decided_in_this_method": true, "net_moment_μB_per_formula_unit": 1.1, "magnetisation_T": 0.096, "site_moments_μB": {"La": 0.17, "Mg": 0.03, "Zn": 0.03}, "spin_polarisation_at_fermi_level_percent": 15, "list_of_orders": [{"order": "parallel spins (0.1 μB on La)", "energy_meV_per_magnetic_atom": 0}, {"order": "no moments", "energy_meV_per_magnetic_atom": 10.5}]}, "ground_state": {"method": "r²SCAN", "program": "dft", "energy_above_hull_meV_per_atom": 33}, "notes_on_the_results": {"notes": ["By their coarse meshes of k-points, the list's energies can be several meV off.", "DFT often gives a metal weak moments that the real one lacks, so this one's may not be real.", "This is the lowest state found from seven collinear starts. The list's distances and energies, per La, are from rougher runs with fewer k-points, on the structure relaxed from parallel spins. With the two compared states relaxed and with the full k-points, the best other state lies 9.9 meV per La higher."]}}